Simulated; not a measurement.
{"formula": "Bi3Al5S12", "space_group": "Ia-3d", "property": "phonon spectrum", "method": {"name": "harmonic phonons by finite displacements in r²SCAN", "program": "The DFT code for the forces and phonopy 4.13 for the interpolation, with our own scripts for the force constants and sums", "known_error": "In our tests of r²SCAN on insulators without moments, the highest optical frequency at Γ, without any longitudinal shift, was typically 1.3% from the measured one (91 crystals) and the entropy at 298 K 1.2% (62), with nine in ten within about 6 and 4%, but one soft polar mode was 30% too low."}, "notes": ["The force constants are from frozen waves at 2 distinct wavevectors, on a superlattice that is at least 15 Å across.", "The LO–TO splitting is from Born charges and ε∞ found by perturbation theory with r²SCAN.", "The sums over the modes are given whether or not the crystal survives to each temperature, and leave out anharmonicity and thermal expansion.", "An instability between the calculated wavevectors could be missed, as could a weak one to a uniform strain.", "The Debye temperature is that of a Debye spectrum with the same mean frequency, and can lie far from the usual one, which rests on the sound waves.", "The dispersion's lines are in the reciprocal axes of the conventional cell, and run from Γ up to the wave that doubles the primitive cell. A point with * is interpolated, which is least sure for the lowest branches, and can make a real mode imaginary. At ζ = 0 the longitudinal modes have their shift for that direction. Only the lowest and the highest modes are listed, and … stands for the rest.", "The vibrations are calculated without spin–orbit coupling, which can shift them with such heavy atoms.", "The remaining notes are on the crystal's structure and ground state.", "Without spin–orbit coupling, the gap in r²SCAN of a compound of Pb, Bi or Po can be far wider than the real one, as it is in PbTe and Bi₂Te₃.", "With spin–orbit coupling a gap in r²SCAN is usually too narrow, so it needn't be nearer the real one than the gap without."], "caution": "The crystal's structure or ground state is in some doubt; see the notes after the results.", "values": {"has_imaginary_modes": false, "highest_frequency_cm-1": 504, "optical_frequencies_at_gamma_cm-1": [27, 27, 27, 31, 31, 31, 33, 33, 33, 35, 35, 35, 42, 42, 47, 47, 47, 50, 50, 50, 52, 52, 61, 61, 61, 65, 65, 67, 67, 67, 75, 75, 75, 90, 90, 90, 100, 100, 100, 104, 114, 114, 114, 116, 116, 116, 117, 117, 130, 130, 130, 130, 134, 134, 134, 136, 139, 139, 139, 149, 149, 149, 157, 157, 157, 160, 160, 160, 161, 161, 161, 163, 163, 166, 166, 166, 167, 167, 167, 171, 171, 171, 174, 174, 175, 175, 175, 176, 176, 176, 177, 177, 178, 187, 187, 189, 189, 189, 191, 191, 191, 195, 195, 195, 198, 200, 200, 202, 202, 202, 203, 203, 203, 208, 208, 209, 209, 209, 214, 214, 217, 217, 217, 218, 218, 218, 230, 230, 230, 231, 231, 231, 231, 231, 231, 233, 236, 236, 236, 239, 239, 239, 240, 240, 240, 242, 242, 242, 242, 242, 248, 248, 256, 256, 268, 268, 268, 271, 271, 271, 272, 272, 272, 272, 272, 281, 281, 292, 292, 292, 293, 293, 293, 308, 317, 317, 319, 319, 319, 320, 320, 320, 333, 333, 333, 341, 341, 341, 361, 361, 372, 372, 372, 378, 389, 389, 397, 397, 397, 400, 404, 407, 407, 407, 413, 413, 413, 417, 417, 417, 424, 424, 424, 428, 428, 428, 430, 430, 430, 443, 443, 443, 446, 446, 446, 453, 453, 453, 453, 461, 461, 461, 481, 481, 481, 487, 504], "frequencies_at_zone_boundary_cm-1": {"H": [22, 22, 22, 22, 31, 31, 31, 31, 31, 31, 44, 44, 44, 44, 44, 44, 48, 48, 51, 51, 51, 51, 67, 67, 67, 67, 67, 67, 70, 70, 70, 70, 70, 70, 78, 78, 92, 92, 92, 92, 101, 101, 101, 101, 101, 101, 127, 127, 138, 138, 138, 138, 138, 138, 143, 143, 143, 143, 149, 149, 149, 149, 149, 149, 151, 151, 154, 154, 154, 154, 154, 154, 159, 159, 159, 159, 159, 159, 160, 160, 160, 160, 166, 166, 166, 166, 166, 166, 171, 171, 171, 171, 171, 171, 180, 180, 189, 189, 189, 189, 189, 189, 198, 198, 202, 202, 202, 202, 203, 203, 203, 203, 203, 203, 211, 211, 211, 211, 211, 211, 219, 219, 219, 219, 219, 219, 219, 219, 219, 219, 228, 228, 228, 228, 228, 228, 231, 231, 233, 233, 233, 233, 233, 233, 240, 240, 240, 240, 240, 240, 251, 251, 251, 251, 251, 251, 256, 256, 256, 256, 266, 266, 266, 266, 266, 266, 270, 270, 304, 304, 304, 304, 304, 304, 305, 305, 305, 305, 313, 313, 313, 313, 313, 313, 331, 331, 331, 331, 331, 331, 343, 343, 385, 385, 385, 385, 385, 385, 392, 392, 392, 392, 392, 392, 407, 407, 407, 407, 415, 415, 415, 415, 426, 426, 426, 426, 426, 426, 429, 429, 429, 429, 429, 429, 443, 443, 457, 457, 465, 465, 465, 465, 465, 465, 481, 481, 481, 481, 481, 481]}, "dispersion_cm-1": {"(ζ, 0, 0)": {"ζ = 0": [0, 0, 0, 27, 27, 27, 31, 31, 31, 33, 33, 33, 35, 35, 35, 42, 42, 47, 47, 47, 50, 50, 52, 52, 53, 61, 61, 65, 65, 67, 67, 67, "…", 461, 461, 481, 481, 481, 484, 487, 504], "ζ = 1/2*": [23, 23, 26, 26, 29, 30, 31, 31, 32, 32, 32, 32, 40, 40, 40, 44, 46, 48, 49, 49, 53, 53, 53, "…", 463, 463, 481, 481, 481, 483, 484, 496], "ζ = 1": [22, 22, 22, 22, 31, 31, 31, 31, 31, 31, 44, 44, 44, 44, 44, 44, 48, 48, 51, 51, 51, 51, 67, 67, 67, 67, 67, 67, 70, 70, 70, 70, 70, 70, 78, 78, 92, 92, 92, 92, 101, 101, 101, 101, 101, 101, 127, 127, 138, 138, 138, 138, 138, 138, 143, 143, 143, 143, 149, 149, 149, 149, 149, 149, 151, 151, "…", 429, 429, 429, 429, 429, 429, 443, 443, 457, 457, 465, 465, 465, 465, 465, 465, 481, 481, 481, 481, 481, 481]}, "(ζ, ζ, 0)": {"ζ = 0": [0, 0, 0, 27, 27, 27, 31, 31, 31, 33, 33, 33, 35, 35, 35, 42, 42, 47, 47, 47, 50, 50, 52, 52, 53, 61, 61, 65, 65, 67, 67, 67, "…", 461, 461, 481, 481, 481, 484, 487, 504], "ζ = 1/4*": [19, 21, 25, 25, 28, 28, 29, 29, 32, 34, 35, 35, 35, 36, 40, "…", 481, 482, 485, 485, 500], "ζ = 1/2*": [23, 23, 26, 26, 26, 26, 32, 32, 33, 33, 37, 37, 37, 37, 40, 40, 47, 47, 48, 48, 56, 56, 61, 61, 62, 62, 68, 68, 70, 70, "…", 459, 459, 464, 464, 482, 482, 484, 484, 490, 490]}, "(ζ, ζ, ζ)": {"ζ = 0": [0, 0, 0, 27, 27, 27, 31, 31, 31, 33, 33, 33, 35, 35, 35, 42, 42, 47, 47, 47, 50, 50, 52, 52, 53, 61, 61, 65, 65, 67, 67, 67, "…", 461, 461, 481, 481, 481, 484, 487, 504], "ζ = 1/2*": [23, 23, 23, 23, 29, 29, 29, 29, 36, 36, 36, 36, 38, 38, 38, 38, 46, 46, 46, 46, 65, 65, 65, 65, 65, 65, 65, 65, 71, 71, 71, 71, 74, 74, 74, 74, 85, 85, 85, 85, 94, 94, 94, 94, 128, 128, 128, 128, 132, 132, 132, 132, 132, 132, 132, 132, 144, 144, 144, 144, 148, 148, 148, 148, "…", 442, 442, 442, 442, 447, 447, 447, 447, 449, 449, 449, 449, 476, 476, 476, 476, 487, 487, 487, 487], "ζ = 1": [22, 22, 22, 22, 31, 31, 31, 31, 31, 31, 44, 44, 44, 44, 44, 44, 48, 48, 51, 51, 51, 51, 67, 67, 67, 67, 67, 67, 70, 70, 70, 70, 70, 70, 78, 78, 92, 92, 92, 92, 101, 101, 101, 101, 101, 101, 127, 127, 138, 138, 138, 138, 138, 138, 143, 143, 143, 143, 149, 149, 149, 149, 149, 149, 151, 151, "…", 429, 429, 429, 429, 429, 429, 443, 443, 457, 457, 465, 465, 465, 465, 465, 465, 481, 481, 481, 481, 481, 481]}}, "density_of_states": {"bin_width_cm-1": 40, "percent_of_modes": [6, 10, 4, 12, 14, 15, 8, 8, 3, 5, 8, 5, 2]}, "mean_frequency_cm-1": 229, "mean_frequency_by_element_cm-1": {"Bi": 59, "Al": 300, "S": 242}, "debye_temperature_of_the_mean_frequency_K": 439, "widest_gap_cm-1": 0, "zero_point_energy_meV_per_atom": 42.6, "vibrational_free_energy_meV_per_atom": {"50 K": 42, "100 K": 38, "200 K": 22, "298 K": -3, "600 K": -123, "1000 K": -339}, "vibrational_entropy_J_per_K_mol_atoms": {"50 K": 3.8, "100 K": 9.7, "200 K": 20.8, "298 K": 29.2, "600 K": 45.5, "1000 K": 58.0}, "isochoric_heat_capacity_J_per_K_mol_atoms": {"50 K": 5.5, "100 K": 12.2, "200 K": 19.4, "298 K": 22.1, "600 K": 24.2, "1000 K": 24.7}, "isochoric_specific_heat_at_298_K_J_per_g_K": 0.385, "mean_on_site_force_constant_N_per_m": {"Bi": 68, "Al": 168, "S": 130}, "rms_displacement_along_one_axis_at_298_K_Å": {"Bi": 0.143, "Al": 0.093, "S": 0.091}, "rms_displacement_along_one_axis_at_0_K_Å": {"Bi": 0.042, "Al": 0.052, "S": 0.052}}, "structure": {"cell": {"a": 15.046}, "sites": [["Bi", "24c", 0.125, 0, 0.25], ["Al", "16a", 0, 0, 0], ["Al", "24d", 0.375, 0, 0.25], ["S", "96h", 0.0302, 0.0551, 0.6482]], "relaxed_in": "r²SCAN", "starting_structure": "a calculated one from the Alexandria database"}, "ground_state": {"method": "r²SCAN", "program": "dft", "energy_above_hull_meV_per_atom": 24, "magnetic_order": "none"}, "notes_on_the_results": {"notes": ["The optical frequencies at Γ are without the shift of the longitudinal modes, which takes none above the highest.", "The zone's boundary is listed only where a wave doubles the cell. The softest mode there has 98% of its kinetic energy on Bi. Bi moves furthest.", "The spectrum has no gap wider than 6 cm⁻¹.", "The remaining notes are on the crystal's structure and ground state.", "The ground state's band edges weren't searched for again with spin–orbit coupling, so its gap with that may be too wide."]}, "run_times": {"this_property": ["r²SCAN single point, 19 runs: from 30 s (80 atoms, 16 k-points) to 4.5 min (160 atoms, 2×2×2 k-mesh) on 16 vCPUs, summing to 42 min.", "r²SCAN DFPT permittivity and Born charges with their ground state (80 atoms, 2×2×2 k-mesh, further k-points of its own for the field's response): 46 s on 16 vCPUs (AMD EPYC).", "phonopy, phonon spectrum and thermal properties from given force constants (80 atoms): 12 s on 4 vCPUs (AMD EPYC).", "phonopy, phonon density of states from given force constants (80 atoms): 4 s on 4 vCPUs (AMD EPYC).", "phonopy, phonon dispersion from given force constants (80 atoms): 3 s on 4 vCPUs (AMD EPYC).", "Together these used 12 vCPU-hours."]}}